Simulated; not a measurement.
{"formula": "CsSrRhF6", "space_group": "Imma", "property": "relaxed structure and formation energy", "method": {"name": "r²SCAN", "program": "dft", "known_error": "On oxides and halides in our tests, it missed measured formation enthalpies by 0.07 eV per atom and volumes by 1% on average. Its competing phases and elements may have used any of our builds. Put on one zero, their energies agreed within 0.13 meV per atom in nine of ten, but about one magnetic run in fifty ended in another state."}, "notes": ["A learned potential took the relaxation's first steps, and DFT finished it. No distortion of lower symmetry was looked for, except any that an order of spins or orbitals brings, so the crystal may be unstable against one.", "The hull is built from a list of measured and predicted phases of these elements, in the same method. Most of those were relaxed by a learned potential and then loosely by DFT, which in a few left the potential's cell as it was.", "In our tests the cohesive energies of 22 transition metals missed by 0.4 eV per atom on average, and a compound carries its elements' errors in proportion.", "A label such as F1 counts that element's sites, in the structure's order.", "The formation energy is relative to bcc Cs, fcc Sr (ferromagnetic in r²SCAN, unlike the real metal; the moments lower that metal by about 8 meV per Sr atom), fcc Rh and F₂ molecules.", "Our list of phases has no other structure of this formula, so none was compared.", "In our tests on compounds of Rh, Ir, Pd, Pt or Au with oxygen or a halogen, the gap in r²SCAN was typically 30 to 50% narrower than HSE06's, which may itself be too wide."], "caution": "Some of these results are doubtful; see the notes after them.", "structure": {"cell": {"a": 7.442, "b": 8.207, "c": 10.469}, "sites": [["Cs", "4e", 0, 0.25, 0.6013], ["Sr", "4a", 0, 0, 0], ["Rh", "4c", 0.25, 0.25, 0.25], ["F", "4e", 0, 0.25, 0.1815], ["F", "4e", 0, 0.25, 0.8885], ["F", "16j", 0.281, 0.0786, 0.1193]], "relaxed_in": "r²SCAN", "before_relaxation": {"source": "a calculated one from the Alexandria database", "space_group": "Imma", "cell": {"a": 7.888, "b": 8.39, "c": 11.026}, "sites": [["Cs", "4e", 0, 0.25, 0.607], ["Sr", "4a", 0, 0, 0], ["Rh", "4c", 0.25, 0.25, 0.25], ["F", "4e", 0, 0.25, 0.2916], ["F", "4e", 0, 0.25, 0.8933], ["F", "16j", 0.24, 0.0797, 0.1225]]}}, "values": {"formation_energy_eV_per_atom": -2.92, "energy_above_hull_meV_per_atom": 22, "cohesive_energy_eV_per_atom": 4.39, "band_gap_eV": 1.5, "gap_is_direct": true, "least_direct_gap_eV": 1.5, "density_g_per_cm3": 4.54, "volume_Å3_per_atom": 17.76, "magnetic_order": "none", "dimensions_of_bonding": 3, "is_polar": false, "nearest_neighbours_Å": {"Rh–F": 1.98, "Sr–F": 2.36, "Cs–F": 3.01}, "neighbours": {"Cs": "11 F (1 at 3.01, 8 at 3.16 and 2 at 3.72 Å) [5 more F at 4.40 to 4.49 Å]", "Sr": "8 F (2 at 2.36, 4 at 2.52 and 2 at 2.80 Å)", "Rh": "6 F (4 at 1.98 and 2 at 1.99 Å) [RhF₆ octahedron, angles 82 to 98°]", "F1": "2 Rh at 1.99 Å (138° apart) and 2 Sr at 2.80 Å", "F2": "2 Sr at 2.36 Å (121° apart) and 3 Cs (1 at 3.01 and 2 at 3.72 Å)", "F3": "1 Rh at 1.98 Å, 1 Sr at 2.52 Å and 2 Cs at 3.16 Å"}, "shortest_distances_of_other_pairs_Å": {"Rh–Rh": 3.72, "Sr–Rh": 3.81}, "lowest_mixture_of_other_formulas": [{"formula": "Sr2RhF7", "space_group": "P2_1/c", "share_of_atoms": 0.556, "formation_energy_eV_per_atom": -3.289, "structure_is_from": "the Materials Project"}, {"formula": "Cs2RhF5", "space_group": "Pnma", "share_of_atoms": 0.444, "formation_energy_eV_per_atom": -2.508, "structure_is_by_analogy": true}], "energy_above_that_mixture_meV_per_atom": 22}, "notes_on_the_results": {"notes": ["The crystal's relaxation moved far from the starting structure.", "Through its 8 F, Sr shares edges with 2 Sr and 4 Rh. Through its 6 F, Rh shares edges with 4 Sr, and corners with 2 Rh (Rh–F–Rh 138°). That count leaves out Cs.", "No moments survive from a start with parallel spins.", "The band gap is direct, at Γ. The valence bands are as high at the zone-boundary point k = (0.5, 0, 0.5), to within 0.01 eV. Here k is in the reciprocal axes of the conventional cell."]}, "run_times": {"relaxation_and_ground_state": ["The learned potential PET-MAD, first guess at the structure, which DFT may not use (18 atoms): 12 s on 4 vCPUs (AMD EPYC).", "r²SCAN single point, 2 runs (18 atoms): 19 s (3×3×3 k-mesh, spin-polarised) and 19 s (5×5×5 k-mesh) on 4 vCPUs (Intel Xeon).", "r²SCAN relaxation (18 atoms, 3×3×3 k-mesh, 12 steps): 40 s on 4 vCPUs (Intel Xeon).", "r²SCAN single point with band energies (18 atoms, 3×3×3 k-mesh, bands at 55 k-points): 10 s on 16 vCPUs (Intel Xeon).", "r²SCAN single point with band energies (18 atoms, 3×3×3 k-mesh, bands at 25 k-points): 16 s on 4 vCPUs (Intel Xeon).", "Together these used 9.7 vCPU-minutes."]}}